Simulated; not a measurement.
{"material": "amorphous SiO₂/largely crystalline HfO₂ with an oxide layer of 50% Gd and 50% Ti", "family": "dipole layers between amorphous silica and largely crystalline hafnia", "design": {"dopant": "Gd", "codopant": "Ti", "share": 50}, "added_cations_1e14_per_cm2": {"Gd": 3.63, "Ti": 3.63}, "method": "Learned potentials made this structure. NEP89 quenched the two films, and PET-MAD relaxed them, and then, with every mass set to 25 u, melted the middle of the stack at 5000 K, held it at 3200 K for 4.5 ps, cooled it to 1400 K in 9 ps and then to 100 K, and relaxed it. r²SCAN in VASP at 420 eV (PAW, Γ point, dipole correction) then relaxed it for up to 12 steps, towards 0.12 eV/Å. Atoms tagged 0 stayed where the potentials put them, and those tagged 2 moved as one body. A threshold shift is the vacuum step of a blank, which is the same stack with a layer of HfO₂, less this stack's. The learned potential is poor for open 4f shells, so it melted Y in place of Gd, and only the DFT relaxation tells the two apart. There Gd is trivalent, with its 4f electrons held in the core, so their levels are left out of the gap. Our DFT code has no PAW file of Eu, Gd or Yb with 4f in the core, so VASP calculated these cells. The undoped ones are our DFT code's.", "check_against_measurements": "This method missed its check: for six elements, differences between mean shifts were 0.32 V off, where 0.25 was allowed and predicting no change gives 0.44. That supports a large change's direction, and not its size. The other quantities are unchecked. Measured with Gd alone, in other stacks: about −0.35 V from a cap of unknown dose, though +0.11 V without the gate's silicon overlayer (Caraveo-Frescas et al., Applied Physics Letters, 2012). Measured with Ti alone, in other stacks: about +0.25 V for 1 nm of its oxide (Maeng et al., Applied Physics Letters 96, 082905, 2010).", "limits": "There is no silicon channel, gate metal or fixed charge, and the layer was put at the interface by hand. The potentials have no explicit long-range electrostatics. PET-MAD's energies favour large dipoles more than r²SCAN's do, so it probably exaggerates differences between layers. The slab's free faces can set its gap. The melt's height is fixed by an assumed volume for each oxide, which the added thickness mostly repeats.", "note": "This is one small glass. Its step scatters from glass to glass by 0.6 to 1.2 V, depending on the layer, so only the mean of many is a prediction. A state's shares are of its weight inside VASP's PAW spheres, and another division would give other shares.", "zero_of_the_shifts": "The blank only adds HfO₂ to HfO₂, which should shift nothing, yet its vacuum step lies 0.26 ± 0.05 V from that of the stack with no layer, for an unknown cause. So the zero of these shifts is unsure by about that much, and those from the blank were mostly more negative than the measured ones.", "threshold_shift_of_all_cells_V": {"mean": -0.309, "standard_error": 0.072, "cells": 126, "mean_from_the_stack_with_no_layer": -0.04}, "r2SCAN": {"vacuum_step_hafnia_less_silica_eV": -1.597, "slab_gap_eV": 2.788, "highest_filled_state_shares": {"O": 0.94, "Si": 0.01, "Hf": 0.0, "Gd": 0.05, "Ti": 0.0}, "lowest_empty_state_shares": {"O": 0.09, "Si": 0.0, "Hf": 0.04, "Gd": 0.02, "Ti": 0.84}, "threshold_shift_V": 0.215, "largest_force_left_eV_per_angstrom": 0.097, "dopants": {"Gd": {"effective_coordination_number": 4.94, "oxygen_bond_angstrom": 2.267, "share_of_its_oxygens_on_Si": 0.44, "share_of_its_oxygens_on_Hf": 0.44}, "Ti": {"effective_coordination_number": 4.52, "oxygen_bond_angstrom": 1.906, "share_of_its_oxygens_on_Si": 0.07, "share_of_its_oxygens_on_Hf": 0.73}}, "Si_O_Si_bridges": 43, "oxygens_on_one_Si": 10, "O_O_bonds": 0}, "structure_from_the_learned_potentials": {"cell_angstrom": [10.5, 10.5, 29.0], "elements": "O O O O O O O O Si O Si O O O Si O Si O O Si O Si O O Si Si Si O O O Si O O O Si O Si O O O Si O O O O O O O O Si Si Si Si O Si O O O O Si O O Si O Si O Si O O O Si Si Hf O O Hf Hf O O O O Hf O O O O O Hf O Hf O O O O Hf O O Hf O Hf O Hf O O O O O O Hf O O O O Hf Hf Hf O Hf O O Hf O O O Hf O Hf O O O Hf Hf O O Hf O Hf O O O Hf O Hf O O O Gd O Ti O O O O Ti O O O Ti O Gd O Gd Ti O Gd O", "tags": "0010101011011011001010000001111001010101011010001010001011110011101010112121222212122121111211212112121222112222121121221121221221221121111212111111111111111111111111", "positions_angstrom": [[5.346, 7.885, 5.466], [6.791, 5.822, 5.866], [6.144, 0.715, 10.137], [0.037, 2.566, 6.682], [4.047, 0.405, 13.766], [3.437, 4.273, 8.101], [4.396, 5.701, 14.405], [1.665, 0.792, 5.714], [3.718, 8.972, 11.279], [4.216, 2.306, 9.603], [1.586, 2.216, 6.476], [7.329, 5.055, 9.944], [10.463, 8.994, 10.797], [2.336, 8.826, 7.212], [7.222, 10.303, 9.376], [1.844, 3.152, 10.089], [7.77, 0.373, 6.314], [4.191, 5.452, 5.842], [7.308, 7.12, 11.834], [1.474, 7.513, 7.688], [3.595, 2.944, 17.755], [8.383, 5.905, 6.136], [7.542, 0.557, 7.91], [5.347, 9.317, 7.662], [9.937, 8.491, 5.926], [5.214, 8.133, 8.777], [2.143, 9.734, 5.851], [0.452, 3.799, 12.029], [4.56, 8.583, 12.644], [4.181, 8.1, 9.985], [9.799, 10.394, 11.293], [5.153, 6.782, 7.861], [8.458, 3.424, 8.001], [2.309, 2.146, 12.573], [2.932, 2.97, 8.916], [3.8, 0.053, 10.998], [5.375, 6.476, 6.264], [3.527, 8.782, 15.169], [8.534, 5.994, 7.761], [2.261, 8.388, 11.618], [9.028, 3.075, 6.503], [5.07, 2.224, 12.095], [9.888, 4.829, 9.761], [8.937, 9.77, 6.015], [0.45, 6.454, 11.521], [9.098, 7.178, 5.389], [3.725, 9.862, 5.41], [1.899, 6.135, 6.909], [8.556, 0.011, 10.284], [8.52, 4.809, 8.871], [4.574, 9.43, 14.084], [2.922, 4.879, 6.67], [5.168, 9.394, 6.034], [10.449, 7.977, 7.38], [2.712, 1.313, 13.881], [0.84, 8.941, 5.147], [6.686, 8.722, 9.427], [0.302, 1.2, 11.093], [3.3, 2.414, 15.032], [1.203, 2.501, 11.426], [6.382, 10.398, 5.6], [2.355, 1.893, 7.862], [1.013, 7.786, 10.779], [2.8, 0.618, 16.945], [4.829, 1.371, 10.778], [8.192, 1.866, 5.806], [3.74, 1.859, 16.55], [2.261, 3.598, 5.878], [1.523, 7.342, 9.295], [8.988, 4.465, 5.651], [10.186, 5.038, 11.345], [7.362, 5.567, 11.502], [3.858, 2.408, 23.428], [8.747, 1.868, 17.767], [2.569, 4.161, 23.798], [8.025, 9.273, 19.699], [1.193, 4.16, 22.328], [0.07, 9.41, 22.032], [7.85, 5.903, 21.838], [7.845, 9.405, 21.837], [10.488, 0.125, 16.232], [3.855, 9.408, 23.429], [1.469, 7.702, 16.522], [5.324, 5.909, 22.03], [5.009, 7.658, 23.849], [6.636, 4.127, 20.237], [2.596, 9.408, 21.846], [2.512, 5.705, 19.7], [10.407, 4.602, 15.614], [10.159, 4.275, 17.636], [6.3, 2.381, 18.412], [7.814, 7.657, 23.79], [8.284, 3.984, 16.598], [6.613, 5.745, 18.36], [1.192, 7.661, 22.33], [1.341, 4.126, 20.268], [2.564, 0.658, 23.8], [10.379, 0.708, 18.295], [1.768, 7.67, 19.97], [3.86, 5.908, 23.426], [0.823, 2.547, 18.174], [6.444, 4.16, 22.323], [3.86, 0.976, 19.755], [10.255, 7.661, 23.853], [5.011, 4.159, 23.851], [2.566, 7.661, 23.802], [5.701, 4.28, 16.511], [3.816, 4.07, 20.033], [9.103, 9.408, 23.421], [2.6, 5.912, 21.845], [0.073, 2.41, 22.032], [5.319, 9.41, 22.033], [9.18, 9.091, 17.905], [9.105, 2.409, 23.422], [7.17, 2.173, 16.388], [2.456, 2.522, 19.616], [5.006, 0.659, 23.853], [5.223, 4.24, 18.62], [7.813, 0.661, 23.786], [10.253, 0.659, 23.85], [1.774, 9.639, 16.101], [8.038, 0.545, 15.451], [7.816, 4.162, 23.799], [9.124, 0.59, 19.882], [6.436, 0.66, 22.321], [7.847, 2.417, 21.838], [0.152, 7.597, 18.27], [0.076, 5.911, 22.037], [10.258, 4.158, 23.852], [1.342, 0.754, 20.105], [1.19, 0.66, 22.328], [9.105, 5.907, 23.424], [9.411, 7.592, 19.955], [6.759, 9.8, 18.081], [6.439, 7.66, 22.32], [6.834, 7.671, 20.205], [2.667, 9.648, 19.718], [3.855, 5.866, 18.203], [4.292, 9.311, 18.665], [2.598, 2.406, 21.846], [8.06, 5.994, 19.726], [5.321, 2.41, 22.032], [7.903, 2.386, 19.692], [9.039, 4.098, 19.39], [9.066, 6.251, 17.726], [1.012, 5.673, 18.284], [3.725, 6.7, 16.147], [6.105, 7.155, 16.146], [8.905, 4.198, 14.725], [1.502, 0.348, 14.336], [9.486, 10.364, 12.902], [6.088, 9.176, 14.511], [8.779, 4.962, 12.176], [5.336, 0.365, 18.733], [6.146, 4.974, 12.377], [7.148, 3.052, 14.581], [9.724, 2.441, 14.281], [7.011, 5.578, 16.54], [1.229, 9.536, 18.245], [7.459, 9.049, 16.27], [7.854, 5.786, 14.771], [6.111, 6.934, 13.625], [9.718, 0.741, 14.527], [5.252, 1.216, 16.534], [5.209, 3.62, 13.703], [6.554, 0.541, 20.197]]}, "structure_after_r2SCAN": {"cell_angstrom": [10.5, 10.5, 29.0], "elements": "O O O O O O O O Si O Si O O O Si O Si O O Si O Si O O Si Si Si O O O Si O O O Si O Si O O O Si O O O O O O O O Si Si Si Si O Si O O O O Si O O Si O Si O Si O O O Si Si Hf O O Hf Hf O O O O Hf O O O O O Hf O Hf O O O O Hf O O Hf O Hf O Hf O O O O O O Hf O O O O Hf Hf Hf O Hf O O Hf O O O Hf O Hf O O O Hf Hf O O Hf O Hf O O O Hf O Hf O O O Gd O Ti O O O O Ti O O O Ti O Gd O Gd Ti O Gd O", "tags": "0010101011011011001010000001111001010101011010001010001011110011101010112121222212122121111211212112121222112222121121221121221221221121111212111111111111111111111111", "positions_angstrom": [[5.346, 7.885, 5.466], [6.791, 5.822, 5.866], [6.041, 0.617, 10.069], [0.037, 2.566, 6.682], [3.875, 0.371, 13.706], [3.437, 4.273, 8.101], [4.201, 5.664, 14.21], [1.665, 0.792, 5.714], [3.632, 8.968, 11.219], [4.205, 2.322, 9.614], [1.586, 2.216, 6.476], [7.303, 4.986, 9.917], [10.447, 9.029, 10.663], [2.336, 8.826, 7.212], [7.178, 10.269, 9.337], [1.798, 3.165, 10.041], [7.77, 0.373, 6.314], [4.191, 5.452, 5.842], [7.256, 7.053, 11.769], [1.474, 7.513, 7.688], [3.388, 2.842, 17.61], [8.383, 5.905, 6.136], [7.542, 0.557, 7.91], [5.347, 9.317, 7.662], [9.937, 8.491, 5.926], [5.214, 8.133, 8.777], [2.143, 9.734, 5.851], [0.441, 3.83, 12.006], [4.478, 8.593, 12.577], [4.151, 8.094, 9.954], [9.749, 10.39, 11.208], [5.153, 6.782, 7.861], [8.458, 3.424, 8.001], [2.237, 2.108, 12.466], [2.932, 2.97, 8.916], [3.681, 0.043, 10.919], [5.375, 6.476, 6.264], [3.348, 8.722, 15.057], [8.534, 5.994, 7.761], [2.19, 8.374, 11.593], [9.028, 3.075, 6.503], [5.033, 2.103, 12.079], [9.872, 4.856, 9.773], [8.937, 9.77, 6.015], [0.346, 6.502, 11.544], [9.098, 7.178, 5.389], [3.725, 9.862, 5.41], [1.899, 6.135, 6.909], [8.48, 0.019, 10.257], [8.52, 4.809, 8.871], [4.425, 9.414, 14.03], [2.922, 4.879, 6.67], [5.168, 9.394, 6.034], [10.449, 7.977, 7.38], [2.532, 1.263, 13.784], [0.84, 8.941, 5.147], [6.695, 8.67, 9.405], [0.195, 1.235, 11.038], [3.056, 2.372, 14.935], [1.125, 2.518, 11.355], [6.382, 10.398, 5.6], [2.355, 1.893, 7.862], [0.949, 7.783, 10.742], [2.633, 0.5, 16.783], [4.769, 1.31, 10.738], [8.192, 1.866, 5.806], [3.54, 1.769, 16.404], [2.261, 3.598, 5.878], [1.502, 7.3, 9.291], [8.988, 4.465, 5.651], [10.137, 5.058, 11.36], [7.3, 5.496, 11.466], [3.584, 2.284, 23.225], [8.559, 1.786, 17.622], [2.295, 4.037, 23.595], [7.793, 9.173, 19.536], [0.918, 4.036, 22.125], [-0.204, 9.286, 21.829], [7.576, 5.779, 21.635], [7.571, 9.281, 21.634], [10.295, 0.023, 16.102], [3.581, 9.284, 23.226], [1.187, 7.624, 16.344], [5.049, 5.785, 21.828], [4.735, 7.534, 23.646], [6.372, 3.996, 20.06], [2.322, 9.284, 21.643], [2.263, 5.577, 19.518], [10.23, 4.498, 15.511], [9.946, 4.132, 17.492], [6.107, 2.294, 18.226], [7.54, 7.533, 23.587], [8.1, 3.882, 16.454], [6.365, 5.632, 18.215], [0.918, 7.537, 22.127], [1.092, 4.0, 20.076], [2.29, 0.534, 23.597], [10.145, 0.576, 18.162], [1.514, 7.552, 19.775], [3.586, 5.784, 23.223], [0.61, 2.424, 18.01], [6.17, 4.035, 22.12], [3.607, 0.844, 19.529], [9.981, 7.537, 23.65], [4.737, 4.035, 23.648], [2.292, 7.537, 23.599], [5.51, 4.186, 16.329], [3.567, 3.952, 19.855], [8.829, 9.284, 23.218], [2.326, 5.788, 21.642], [-0.201, 2.286, 21.829], [5.045, 9.286, 21.83], [9.037, 9.062, 17.821], [8.831, 2.285, 23.219], [7.003, 2.087, 16.232], [2.224, 2.406, 19.442], [4.732, 0.535, 23.65], [4.989, 4.129, 18.446], [7.539, 0.537, 23.583], [9.979, 0.535, 23.647], [1.57, 9.545, 15.949], [7.884, 0.49, 15.293], [7.542, 4.037, 23.596], [8.867, 0.492, 19.728], [6.162, 0.536, 22.118], [7.573, 2.293, 21.635], [-0.046, 7.496, 18.111], [-0.198, 5.787, 21.834], [9.984, 4.033, 23.649], [1.098, 0.626, 19.928], [0.916, 0.536, 22.125], [8.831, 5.783, 23.221], [9.162, 7.488, 19.784], [6.575, 9.695, 17.874], [6.165, 7.536, 22.117], [6.589, 7.574, 20.01], [2.449, 9.537, 19.539], [3.625, 5.744, 18.059], [4.087, 9.156, 18.519], [2.324, 2.282, 21.643], [7.824, 5.909, 19.545], [5.046, 2.286, 21.83], [7.671, 2.302, 19.513], [8.784, 4.012, 19.221], [8.803, 6.19, 17.555], [0.758, 5.57, 18.123], [3.537, 6.606, 15.994], [5.922, 7.06, 15.984], [8.732, 4.125, 14.55], [1.319, 0.29, 14.21], [9.4, 10.269, 12.799], [5.928, 9.179, 14.479], [8.719, 4.907, 12.182], [5.112, 0.221, 18.522], [6.061, 4.9, 12.297], [7.032, 2.995, 14.442], [9.591, 2.389, 14.111], [6.859, 5.493, 16.413], [1.06, 9.431, 18.063], [7.415, 8.91, 16.103], [7.713, 5.746, 14.665], [5.952, 6.903, 13.515], [9.575, 0.684, 14.397], [5.063, 1.167, 16.336], [5.041, 3.57, 13.638], [6.292, 0.409, 20.003]]}, "run_times": ["melt and quench of 2 cells with the learned potential PET-MAD, 64 runs (166 atoms): 3,699 to 5,642 s each on 4 vCPUs (AMD EPYC).", "r²SCAN relaxation in VASP, 128 runs (166 atoms): 1,316 to 18,866 s each on 16 vCPUs (AMD EPYC, Intel Xeon).", "HSE06 single point in VASP, 4 runs (166 atoms): 1,279 to 2,992 s each on 16 vCPUs (AMD EPYC, Intel Xeon)."]}